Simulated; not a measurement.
{"formula": "Ca12Al14O33", "space_group": "I-4", "property": "the electronic and static permittivities, Born charges and optical vibrations at Γ", "method": {"name": "the dielectric response, starting from the crystal as relaxed in r²SCAN+rVV10", "program": "our DFT code", "run_in": "r²SCAN+rVV10", "as_run": ["Our DFT code calculated the response to a field by perturbation theory in r²SCAN, and the vibrations at Γ from displacements in r²SCAN+rVV10, for the relaxed crystal."], "by_quantity": ["birefringence: r²SCAN, of the electrons alone, at long wavelengths; in size", "electronic permittivity: r²SCAN", "refractive index: r²SCAN, of the electrons alone, at long wavelengths"], "in_general": "Perturbation theory gives the electronic permittivity and, except in most magnets, the Born charges. Where it can't take the ground state's functional, another stands in. Harmonic vibrations give the ions' part. Against measurements, r²SCAN's electronic permittivity was typically 5% off (HSE06's 2%), at worst 31% high or 66% low, and the top frequency 3%. Across 120 crystals, r²SCAN's static permittivity was typically 4% off below 20, and 21% above. Our DFT code gives the electrons' response and force constants. A repeat uses VASP. Our own scripts take slopes where runs give only forces or Berry phases, impose symmetry and sum rules, find the modes, and apply Gonze and Lee's formulas.", "caveats": ["The real crystal has an extra oxide ion in a sixth of its cages, at random. This is an ordered model of it."]}, "notes": ["Our DFT code calculated the response to a field by perturbation theory in r²SCAN, and the vibrations at Γ from displacements in r²SCAN+rVV10, for the relaxed crystal."], "caution": "Some of these results are doubtful; see the notes after them.", "values": {"electronic_permittivity": "2.69 (in r²SCAN)", "static_permittivity": null, "refractive_index": "1.639 (in r²SCAN)", "birefringence": "0.006 (in r²SCAN)", "lowest_optical_vibration_at_Γ_in_cm⁻¹": 28, "highest_vibration_at_Γ_without_the_longitudinal_shift_in_cm⁻¹": 939, "highest_vibration_at_Γ_with_the_longitudinal_shift_in_cm⁻¹": 940}, "structure": {"cell": {"a": 11.972, "c": 11.876}, "sites": [["Ca", "4e", 0, 0, 0.3206], ["Ca", "4f", 0, 0.5, 0.5147], ["Ca", "8g", 0.111, 0.2469, 0.1224], ["Ca", "8g", 0.1354, 0.7546, 0.6231], ["Al", "2a", 0, 0, 0], ["Al", "2c", 0, 0.5, 0.25], ["Al", "8g", 0.0163, 0.769, 0.8566], ["Al", "8g", 0.0182, 0.7305, 0.3923], ["Al", "8g", 0.126, 0.2504, 0.6257], ["O", "2b", 0, 0, 0.5], ["O", "8g", 0.0355, 0.1914, 0.7232], ["O", "8g", 0.0374, 0.3082, 0.5248], ["O", "8g", 0.0585, 0.5971, 0.3411], ["O", "8g", 0.0596, 0.893, 0.9208], ["O", "8g", 0.0678, 0.3184, 0.9364], ["O", "8g", 0.069, 0.1935, 0.3064], ["O", "8g", 0.1472, 0.7112, 0.8154], ["O", "8g", 0.1536, 0.7795, 0.4277]], "relaxed_in": "r²SCAN+rVV10", "starting_structure": "a calculated one from the Alexandria database"}, "notes_on_the_results": {"notes": ["Electronic permittivity ε∞, with the ions held: 2.68 in the plane of a and b and 2.70 along c, with a mean of 2.69. Well below the gap and above the vibrations, the mean gives a refractive index of 1.639, and the birefringence is 0.006, with the higher index for a field along c.", "Born charges in e, as means over directions, with their range over an element's sites: Ca +2.17 to +2.27, Al +2.42 to +2.55, O −2.15 to −1.82.", "The static permittivity is too unsure to count as a result. A polar vibration, at 28 cm⁻¹, is too near zero to tell whether the crystal would distort, since for such a vibration a real frequency under 30 cm⁻¹ can't be told from an imaginary one. As calculated, the static permittivity would be 27.0 in the plane of a and b and 6.78 along c, with a mean of 20.3. The polar vibrations' mean frequency, weighted by what each adds and taken over inverse squares, is only roughly 33 cm⁻¹.", "Optical vibrations at Γ, without the longitudinal shift, run from 28 to 939 cm⁻¹, and number 174. The lowest one's kinetic energy is 74% O and 20% Ca, and the highest one's 74% O and 26% Al. With the field that a long polar wave brings, the highest frequency in any direction is 940 cm⁻¹."], "on_the_method": {"caveats": ["The static permittivity is too unsure to count as a result. A polar vibration, at 28 cm⁻¹, is too near zero to tell whether the crystal would distort, since for such a vibration a real frequency under 30 cm⁻¹ can't be told from an imaginary one."]}}, "run_times": {"this_calculation": ["Our DFT code, r²SCAN+rVV10 finite-difference Γ-point phonons with their ground state (59 atoms, 3×3×3 k-mesh): 31 min on 16 vCPUs (Intel Xeon).", "Our DFT code, r²SCAN DFPT permittivity and Born charges with their ground state (59 atoms, 3×3×3 k-mesh, further k-points of its own for the field's response): 3.1 min on 16 vCPUs (Intel Xeon).", "Together these used 9.2 vCPU-hours."]}}